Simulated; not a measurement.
{"formula": "ZrSb4O12", "space_group": "I4/mmm", "property": "Mössbauer parameters", "of": {"nucleus": "121Sb"}, "method": {"name": "r²SCAN", "program": "dft", "known_error": "In our tests its isomer shifts missed 16 measured ones by 0.5 mm/s on average, and its quadrupole couplings missed 83 measured ones of various elements, three of them Sb's, by 10% in the median."}, "notes": ["The parameters are for atoms at rest. Velocities are for the γ ray of 37.13 keV. The coupling is eQVzz, for the ground level's tabulated quadrupole moment Q of −543 mb (Stone, IAEA, INDC(NDS)-0833, 2021).", "The isomer shift is against InSb, from the density at the nucleus by a straight line that is fitted to the measured shifts of 16 sites. In our tests that line put InSb itself at +0.47 mm/s, and not at zero. How well it ranks similar crystals hasn't been tested.", "Spin–orbit coupling is left out, which can move the gradients at and beside Sb. In our tests it moved some heavy elements' by next to nothing, and Bi's in Bi₂Se₃ by over half.", "The remaining notes are on the crystal's structure and ground state.", "The gap in r²SCAN is typically 20 to 30% too narrow, by our tests."], "structure": {"cell": {"a": 7.705, "c": 7.358}, "sites": [["Zr", "2a", 0, 0, 0], ["Sb", "8f", 0.25, 0.25, 0.25], ["O", "8h", 0.3035, 0.3035, 0], ["O", "16n", 0, 0.2344, 0.1803]], "relaxed_in": "r²SCAN", "starting_structure": "a calculated one from the Alexandria database"}, "values": {"sites": {"Sb": {"isomer_shift_mm_per_s": 8.67, "quadrupole_coupling_mm_per_s": 5.21, "Vzz_1e21_V_per_m2": -11.9, "asymmetry": 0.58, "Vzz_axis": "towards a neighbouring O"}}}, "ground_state": {"method": "r²SCAN", "program": "dft", "energy_above_hull_meV_per_atom": 74, "magnetic_order": "none"}, "notes_on_the_results": {"notes": ["By Löwdin's projections, Sb's valence shell holds 0.95 s and 1.72 p electrons, of which the p orbital along the axis of Vzz holds 0.57 electrons, and the two across it 0.57 each on average. These counts move charge from anions to cations, so they compare only between sites with like neighbours, and to about 0.03 electron. In our tests an imbalance of under 0.2 electron followed the gradient poorly. In a few test crystals an s electron was worth about −19 mm/s of shift, and a p electron +1."]}, "run_times": {"this_property": ["r²SCAN single point with electric field gradients (17 atoms, 192 k-points): 10 s on 4 vCPUs (AMD EPYC).", "r²SCAN single point (17 atoms, 192 k-points): 15 s on 4 vCPUs (AMD EPYC).", "Together these used 1.7 vCPU-minutes."]}}